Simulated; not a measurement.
{"formula": "SrMg2Pd3", "space_group": "P6/mmm", "property": "plasma frequency and Fermi velocity", "method": {"name": "r²SCAN", "program": "The DFT code and BoltzTraP2 26.3.1", "known_error": "In our tests on 28 metals, its plasma frequencies missed the measured ones by 13% in the median and were mostly too high, most of all in the magnets Fe and FeSn, at 1.7 and 2.6 times the measured."}, "notes": ["BoltzTraP2 interpolated the bands from 884 irreducible k-points. The sums over the Fermi surface are at 300 K, without spin–orbit coupling. The plasma frequency is Drude's, unscreened. All electrons are taken to have one mean free path λ, which isn't calculated. Correlations that make electrons heavier are left out."], "structure": {"cell": {"a": 5.828, "c": 4.066}, "sites": [["Sr", "1a", 0, 0, 0], ["Mg", "2c", "1/3", "2/3", 0], ["Pd", "3g", 0.5, 0, 0.5]], "relaxed_in": "r²SCAN", "starting_structure": "a calculated one from the Alexandria database"}, "values": {"plasma_frequency_eV": 5.24, "rms_fermi_velocity_1e5_m_per_s": 8.09, "resistivity_times_mean_free_path_1e-16_ohm_m2": 15.3, "lowest_plasma_frequency_eV": 4.01, "highest_plasma_frequency_eV": 7.08, "resistivity_times_mean_free_path_along_best_axis_1e-16_ohm_m2": 9.42, "resistivity_times_mean_free_path_along_worst_axis_1e-16_ohm_m2": 22.2}, "ground_state": {"method": "r²SCAN", "program": "dft", "energy_above_hull_meV_per_atom": 74, "magnetic_order": "none"}, "notes_on_the_results": {"notes": ["The plasma frequency is 4.01 eV in the ab plane and 7.08 along c, with a root mean square of 5.24. On their own k-mesh, these sums have 0.32 states per eV and atom at the Fermi level.", "The resistivity times λ is 22.2 × 10⁻¹⁶ Ω m² in the ab plane and 9.42 along c, with a harmonic mean of 15.3."]}, "run_times": {"this_property": ["r²SCAN single point with band energies, 2 runs (6 atoms, 490 k-points): 14 s (bands at 144 k-points) and 16 s (bands at 70 k-points) on 4 vCPUs (Intel Xeon).", "r²SCAN single point with band energies, 5 runs (6 atoms, 490 k-points): from 6 s (bands at 360 k-points) to 13 s (bands at 320 k-points) on 16 vCPUs, summing to 44 s.", "BoltzTraP2, band interpolation and Boltzmann transport, 4 runs (6 atoms, 4 bands): from 6 s (70 irreducible k-points) to 10 s (884 irreducible k-points) on 4 vCPUs (AMD EPYC), summing to 29 s.", "Together these used 16 vCPU-minutes."]}}